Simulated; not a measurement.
{"material": "amorphous Y₇₉Al₁₆La₅ oxide", "nominal_atomic_percent": {"Al": 6.4, "La": 2.0, "O": 60.0, "Y": 31.6}, "how_its_cells_were_made": "The learned potential PET-MAD-S 1.6 cooled 6 melts of about 100 atoms (starting temperature 3400 to 4100 K) at 74 to 240 K/ps, with its pressure corrected to DFT's, to 45% of their starting temperature, and then to 300 K in a few ps. VASP, in r²SCAN+rVV10 without spin, then relaxed each glass's atoms and volume at 0 K. Springs kept the hot anions from pairing. So fast a quench leaves more disorder than a real glass has, and the composition may really crystallise or unmix.", "cell": "Number 2 of 6. One cell's values scatter about the glass's.", "atoms_in_the_cell": {"Al": 7, "La": 2, "O": 60, "Y": 31}, "structure": {"method": "A learned potential's quench, last relaxed in r²SCAN+rVV10 by our DFT code.", "cubic_cell_side_angstrom": 11.095, "positions_angstrom": {"Al": [[0.01, 8.28, 2.96], [5.57, 10.14, 6.87], [1.88, 5.45, 9.53], [0.66, 8.49, 9.16], [4.98, 8.04, 8.97], [8.87, 7.44, 4.06], [4.55, 5.15, 8.99]], "La": [[9.14, 4.55, 2.89], [9.21, 4.28, 8.85]], "O": [[4.03, 6.95, 1.86], [7.99, 3.85, 6.79], [7.64, 2.66, 3.22], [5.08, 10.62, 5.23], [10.58, 9.83, 2.17], [2.81, 0.96, 3.71], [2.26, 3.08, 5.76], [10.78, 4.18, 6.78], [4.03, 7.97, 4.47], [2.25, 5.62, 0.13], [4.98, 0.95, 10.78], [2.76, 10.0, 1.46], [1.98, 9.47, 9.81], [2.19, 6.32, 5.91], [2.13, 10.47, 5.72], [7.57, 2.27, 9.14], [10.3, 2.78, 3.93], [8.85, 5.87, 4.84], [10.77, 4.23, 1.39], [10.32, 1.03, 11.04], [9.6, 7.21, 2.43], [4.38, 9.0, 7.6], [0.51, 4.19, 9.65], [0.55, 1.24, 2.19], [8.1, 4.32, 11.02], [10.52, 9.16, 10.25], [6.86, 8.23, 1.37], [8.97, 6.98, 10.71], [7.65, 1.03, 6.03], [7.42, 8.2, 4.53], [4.71, 9.13, 10.32], [2.17, 1.1, 10.77], [5.71, 5.64, 4.95], [2.37, 3.17, 1.59], [5.25, 10.93, 2.44], [10.43, 1.77, 8.01], [9.49, 10.14, 7.81], [7.83, 9.79, 10.25], [5.23, 4.65, 10.53], [7.69, 0.89, 0.74], [6.46, 7.07, 8.99], [0.53, 5.46, 3.9], [10.22, 8.35, 4.68], [5.42, 4.65, 7.56], [0.76, 8.62, 7.43], [2.93, 4.47, 8.47], [5.1, 2.89, 1.79], [1.52, 8.75, 3.84], [9.11, 6.47, 7.6], [1.04, 7.55, 1.62], [10.5, 0.34, 5.47], [7.06, 9.29, 7.13], [2.23, 1.06, 7.84], [3.48, 4.69, 3.62], [5.04, 0.57, 7.67], [3.76, 6.76, 9.25], [5.17, 2.61, 5.32], [6.61, 5.47, 2.24], [8.31, 10.9, 3.56], [0.78, 6.8, 9.49]], "Y": [[6.96, 6.18, 0.12], [0.79, 10.94, 3.89], [3.86, 4.72, 1.28], [10.98, 6.15, 0.43], [8.94, 8.82, 0.84], [6.57, 2.65, 0.06], [0.43, 10.88, 7.28], [8.9, 0.53, 9.49], [3.54, 1.27, 1.49], [0.81, 10.57, 0.42], [1.24, 3.02, 7.79], [3.76, 4.73, 5.91], [3.56, 0.02, 9.37], [5.82, 3.89, 3.6], [2.97, 7.99, 0.28], [2.39, 6.67, 3.51], [8.46, 8.34, 8.7], [9.31, 1.16, 2.22], [1.38, 3.34, 3.58], [2.66, 8.42, 6.29], [6.39, 2.4, 7.27], [5.84, 7.28, 3.3], [6.5, 0.82, 3.99], [9.51, 2.38, 5.92], [7.2, 5.9, 6.52], [6.13, 10.3, 0.51], [10.91, 6.17, 5.98], [3.45, 1.16, 5.9], [3.67, 9.91, 3.54], [0.71, 2.67, 0.27], [8.62, 10.04, 5.65]]}}, "density": {"method": "The volume that VASP's r²SCAN+rVV10 gave after the learned potential's quench.", "known_error": "It was 4% from the measured density (root mean square) in 45 oxide glasses and dense films.", "g_per_cm3": 5.09}, "thermal_conductivity": {"method": "Calculated by the harmonic theory of Allen and Feldman, in r²SCAN+rVV10 without spin, by our plane-wave PAW DFT code. That relaxed the cell's atoms again at its volume, to 0.003 eV/Å, and found its force constants by perturbation theory, at 500 eV and Γ. They were interpolated to 4×4×4 wavevectors, with the long-ranged forces of the Born charges. A mode's diffusivity sums its couplings to the others by the heat flux, and we gave that sum's delta function a Gaussian's standard deviation of 1 meV, which is four spacings of the lower half of the modes. The modes have Bose–Einstein statistics, and the structure is frozen at every temperature. Anharmonicity, the long free paths of sound waves, any electrons' heat and a film's interfaces are left out.", "known_error": "It usually reads low, and it failed its check on films. For about 55 bulk oxide glasses at room temperature, it gave a median 0.8 of the measured value, and 0.65 to 1.1 for eight in ten. About a quarter of those were measured as diffusivities, which we multiplied by our own heat capacities. For 19 oxide and nitride films the median was 0.8 too, but that range was 0.5 to 1.6, and it predicted the changes between one laboratory's films no better than assuming none. In–Zn and In–Ga–Zn oxides read 0.45 to 0.75, and no oxide of Hf or Zr could be checked. Other temperatures are nearly unchecked, and the cold values can be much lower still, as Si₃N₄'s was at 100 K.", "at_300_k_w_per_m_k": 0.959, "along_x_y_and_z_at_300_k_w_per_m_k": [1.01, 0.993, 0.875], "by_temperature_w_per_m_k": {"100 K": 0.509, "150 K": 0.699, "200 K": 0.823, "250 K": 0.905, "300 K": 0.959, "400 K": 1.02, "500 K": 1.06, "600 K": 1.08}}, "dielectric_response": {"method": "Perturbation theory in r²SCAN+rVV10 by our DFT code, on a shifted 2×2×2 mesh, with the ions' part from the harmonic modes at Γ. One soft mode can dominate that part in a cell.", "known_error": "These weren't themselves checked against measurements. In 356 oxide cells both constants were a median 2% above those of a method in VASP, whose static constant erred by about 25% against measured oxides. That one was 1.6 to 1.8 times too high for five of nine films with much La or Zr, and only 0.4 to 0.6 of the four highest measured constants, those of Nb₂O₅, SrTa₂O₆, LaLuO₃ and a bismuth borate.", "electronic_dielectric_constant": 3.86, "static_dielectric_constant": 18.7, "mean_born_charges_e": {"Al": 2.69, "La": 3.98, "O": -2.35, "Y": 3.69}}, "notes_on_the_results": {"remarks": ["1 of the 6 melts showed Bragg peaks at first, and ended amorphous only when cooled again, faster."]}, "run_times": ["r²SCAN+rVV10 relaxation, perturbation theory with a field and Allen–Feldman sums in our DFT code (100 atoms): 709 s on 16 vCPUs (AMD EPYC)."]}